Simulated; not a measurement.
{"formula": "Na2CuRhCl6", "space_group": "R3", "property": "orbital make-up of the electronic states", "method": {"name": "r²SCAN, with Löwdin's projections of the states", "program": "our DFT code", "known_error": "In our tests on 61 crystals, our DFT code and VASP agreed within 0.05 eV on a centre and 1 point on a share nine times in ten, but another choice of orbitals often changes a share by 10 to 60% of itself, and typically moves a centre by 0.1 eV, or by 0.3 for an early metal's d and 0.7 for a metal's p."}, "notes": ["Our DFT code projects the states on free atoms' orbitals, made orthogonal by Löwdin's method, and our own script averages over energy, so counts and shares are approximate.", "A shell's centre is the mean energy of the middle 80% of its filled states, over all its element's atoms, and its marks are the means around their 10% and 90% points. Its count includes its share of the bonds, so a formally empty shell has one too.", "Energies are from the valence-band top, and states are counted down to −12 eV, or −17 for Cl 3p. A shell may have gaps between its marks, so its centre is a mean and needn't be a level. Weight in a distant band can pull a mark far out, and the centre too.", "The shares of the highest filled and the lowest empty state are means over any states that are degenerate with them. Those within 0.3 eV can differ, since a flatter band nearby can outweigh that state.", "The rest of the states lies in shells that aren't named, such as most elements' outer s, or in no orbital, as between the atoms. Most metals' empty p shells aren't projected on, so their neighbours' counts and shares take in part of that weight.", "The remaining notes are on the crystal's structure and ground state.", "r²SCAN binds monovalent Cu in halides too weakly against divalent Cu and the metal, by 0.3 to 0.5 eV for each Cu atom in our tests against measurement. So it makes the real CuCl, CuBr and CuI unstable, and halides with less Cu too stable.", "r²SCAN puts Cu's and Ag's filled d levels too high, so such a compound's gap is typically 1 to 2 eV too narrow, and can close."], "structure": {"cell": {"a": 6.576, "c": 16.649}, "sites": [["Na", "3a", 0, 0, 0], ["Na", "3a", 0, 0, 0.4937], ["Cu", "3a", 0, 0, 0.2106], ["Rh", "3a", 0, 0, 0.7056], ["Cl", "9b", 0.0063, 0.4072, 0.4533], ["Cl", "9b", 0.0732, 0.7276, 0.2885]], "relaxed_in": "r²SCAN", "starting_structure": "a calculated one from the Alexandria database"}, "values": {"filled_shells": {"Cu 3d": {"electrons_per_atom": 9.7, "centre_eV": -0.88, "lower_mark_eV": -2.9, "upper_mark_eV": -0.2}, "Rh 4d": {"electrons_per_atom": 7.7, "centre_eV": -2.25, "lower_mark_eV": -5.0, "upper_mark_eV": -0.5}, "Cl 3p": {"electrons_per_atom": 5.5, "centre_eV": -3.31, "lower_mark_eV": -5.1, "upper_mark_eV": -1.5}}, "shares_within_0.3_eV_of_the_valence_band_top_percent": {"Cu 3d": 61, "Cl 3p": 24, "Rh 4d": 12, "the rest": 3}, "shares_within_0.3_eV_of_the_conduction_band_bottom_percent": {"Rh 4d": 51, "Cl 3p": 32, "Cu 3d": 3, "the rest": 14}, "shares_of_the_highest_filled_state_percent": {"Cu 3d": 70, "Cl 3p": 28, "Rh 4d": 1, "the rest": 2}, "shares_of_the_lowest_empty_state_percent": {"Rh 4d": 51, "Cl 3p": 29, "Cu 3d": 3, "the rest": 17}}, "ground_state": {"method": "r²SCAN", "program": "our DFT code", "energy_above_hull_meV_per_atom": 41, "magnetic_order": "none"}, "run_times": {"this_property": ["Our DFT code, r²SCAN single point with density of states (10 atoms, 6×6×6 k-mesh, 11×11×11 k-mesh for the density of states): 33 s on 16 vCPUs (Intel Xeon)."]}}